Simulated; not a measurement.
{"formula": "Co2Se", "space_group": "Cmcm", "property": "plasma frequency and Fermi velocity", "method": {"name": "r²SCAN+rVV10", "program": "The DFT code and BoltzTraP2 26.3.1", "known_error": "In our tests on 28 metals, its plasma frequencies missed the measured ones by 13% in the median and were mostly too high, most of all in the magnets Fe and FeSn, at 1.7 and 2.6 times the measured."}, "notes": ["BoltzTraP2 interpolated the bands from 369 irreducible k-points. The sums over the Fermi surface are at 300 K, without spin–orbit coupling. The plasma frequency is Drude's, unscreened. All electrons are taken to have one mean free path λ, which isn't calculated. Correlations that make electrons heavier are left out.", "These are the figures of the magnetic order that is given, and can change much with that order.", "The remaining notes are on the crystal's structure and ground state.", "r²SCAN+rVV10 can give a metal moments that are too large, or that the real one lacks, and can choose the wrong order.", "r²SCAN puts the magnetic metals Cr, Fe and Co too low in energy beside many of their compounds, so this crystal's energy above the hull may be too high."], "caution": "The crystal's structure or ground state is in some doubt; see the notes after the results.", "structure": {"cell": {"a": 3.574, "b": 14.639, "c": 3.586}, "sites": [["Co", "4c", 0, 0.051, 0.25], ["Co", "4c", 0, 0.4429, 0.25], ["Se", "4c", 0, 0.6612, 0.25]], "relaxed_in": "r²SCAN+rVV10", "starting_structure": "a calculated one from the Alexandria database"}, "values": {"plasma_frequency_eV": 3.75, "rms_fermi_velocity_1e5_m_per_s": 3.38, "resistivity_times_mean_free_path_1e-16_ohm_m2": 13.6, "lowest_plasma_frequency_eV": 2.17, "highest_plasma_frequency_eV": 4.44, "resistivity_times_mean_free_path_along_best_axis_1e-16_ohm_m2": 9.22, "resistivity_times_mean_free_path_along_worst_axis_1e-16_ohm_m2": 45.7, "spin_polarisation_of_current_percent": 44}, "ground_state": {"method": "r²SCAN+rVV10", "program": "dft", "energy_above_hull_meV_per_atom": 134, "magnetic_order": "ferromagnetic", "kind_of_order_is_decided_in_this_method": false}, "notes_on_the_results": {"notes": ["The plasma frequency is 4.44 eV along c, 4.21 along a and 2.17 along b, with a root mean square of 3.75.", "The resistivity times λ is 9.22 × 10⁻¹⁶ Ω m² along c, 11.0 along a and 45.7 along b, with a harmonic mean of 13.6.", "The mean plasma frequency is 3.18 eV for the majority spin and 1.99 eV for the minority spin, which add in squares. In these sums the two spins have 0.26 and 0.48 states per eV and atom, with root-mean-square velocities of 4.83 and 2.23 × 10⁵ m/s. With one relaxation time, the current's spin polarisation is 44%, in favour of the majority spin.", "The remaining notes are on the crystal's structure and ground state.", "The magnetic order is undecided, since the lowest states are too close to rank with confidence."]}, "run_times": {"this_property": ["r²SCAN+rVV10 single point with band energies, 3 runs (6 atoms, 1,188 k-points, spin-polarised): from 16 s (bands at 152 k-points) to 42 s (bands at 320 k-points) on 16 vCPUs (Intel Xeon), summing to 75 s.", "BoltzTraP2, band interpolation and Boltzmann transport, 2 runs (6 atoms, 12 bands): 9 s (152 irreducible k-points) and 9 s (369 irreducible k-points) on 4 vCPUs (Intel Xeon).", "Together these used 21 vCPU-minutes."]}}